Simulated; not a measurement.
{"title": "A matched pair for the selective deposition of Mo: MoO₂Br₂, with no inhibitor, on Mo(110) and on Si₃N₄", "precursor": "MoO₂Br₂ [dibromodioxomolybdenum]", "co-reactant": "H₂ [hydrogen]", "series": ["Selective deposition: each precursor, with no inhibitor, on two surfaces. The first is bare Mo(110), and the second is amorphous Si₃N₄ with 4.3 NH₂ and 4.3 NH per nm²", "Selective deposition: MoO₂Br₂ [dibromodioxomolybdenum], with no inhibitor, on two surfaces. The first is bare Mo(110), and the second is each member in turn"], "method": "Plane-wave PAW DFT, on periodic slabs. Learned potentials quenched any glass and proposed the poses and paths, and r²SCAN+rVV10 refined the lowest, so it gives the structures, bond lengths and charges. The other functionals' energies are single points on those structures, with hybrids only where the slab has a gap. A lower pose or path may exist, and only a few sorts of first reaction were searched.", "known_errors": "Such calculations failed our test of whether they predict a measured selectivity. A kinetic rule, which we fixed beforehand, turned their energies into a call of growth on one surface, on the other, or with no selectivity. It was right for 22 of 50 published cases (44%), where always saying “no selectivity” is right for 25. Of the 25 selective cases it got 6 and had 3 backwards, and it called 9 of the other 25 selective. Where all the functionals agreed it was right for 19 of 38. On 24 further cases it got 11, as does that same guess. This tests the slabs, the energies and that rule together, and says nothing of any one energy's accuracy. The simpler comparisons of rates that are given here weren't tested themselves, and neither they nor the methods' agreement should be read as a forecast of whether or where a film grows. Each surface is one small, ideal patch, which is taken to stay as it is. A rate is that of the most reactive site that was found, however scarce, so a face with few such sites can seem as reactive as one with many. Steps, grain boundaries, dirt, later reactions, the precursor's decomposition in the gas and the growth of nuclei are left out, so a ratio of first steps' rates isn't a film's selectivity. This method's transition states missed our check against measurements: r²SCAN+rVV10 put 18 of 19, mostly of small molecules on silicon and metals, lower against the gas than experiments do, and was off by 0.38 eV on average (76% of their mean size, or 3.7 decades in a rate at 250 °C), and rev-vdW-DF2 by 0.30 eV (59%). A second check judged r²SCAN+rVV10's mean errors by pass marks that we fixed beforehand. Its measurements are mostly of small molecules, and its desorptions mostly of weakly bound ones, near 200 K. The 55 free-energy barriers to desorption from metals were 22% off, mostly too high, which passes, but is no better than guessing one value for all (rev-vdW-DF2 was 30% off, mostly too low, and misses). Without Au and Ag r²SCAN+rVV10's error is 32%, which would miss. The 31 on bare oxides and graphite were 18% off, which passes (rev-vdW-DF2 was 29% off, and misses). The 20 prefactors of desorption were 1.5 decades off, mostly too high, which only just passes, but is no better than guessing one value for all. The 16 free-energy barriers to a first reaction on metals were 26% off, mostly too low, which misses (rev-vdW-DF2 was 26% off, mostly too low, and misses). The 14 free-energy barriers to a layer's decomposition on metals were 51% off, mostly too high, which misses, and is no better than guessing one value for all (rev-vdW-DF2 was 50% off, and misses). The worst was four times too high, in a perfect layer that left its fragments no free site, and 3 more layers gave no value. The 10 chances that a precursor reacts at a collision were 4.2 decades off, too high in 8, which misses, and is no better than guessing one value for all (rev-vdW-DF2 was 4.0 decades off, too high in 8, and misses). About half of those references are our estimates from the dose that saturates a face, whereas the calculation is for its best site. The 12 chances that H₂ or CH₄ reacts at a collision with a metal were 1.6 decades off, too high in 12, which passes (rev-vdW-DF2 was 1.0 decades off, too high in 10, and passes). The 43 full layers' densities were 27% off, which misses. On metals the outcome was right for 42 of 43 molecules that react on heating, and 18 of 27 that leave whole, which misses. Another 5 of its slowest cases hadn't ended. No rate was checked for a precursor of Mo, Ru or Hf, on a native oxide, or for any precursor on a layer. The Si₃N₄ slab isn't in its lowest form. The values here count from the slab as it was prepared, unless they say otherwise.", "definitions": "Energies are electronic ones, in eV, with no zero-point term. A binding energy, a top and a reaction energy count from the surface and the molecule apart, and are negative where they lie lower. A reaction's top is its highest saddle, or what stands in for one, and its products may lie higher still. Its barrier is that top above the whole molecule's bound state, as it's given. No barrier was searched between that state and the gas or a path's start, so the desorption barrier is taken as the binding's size. A reaction's values are those of the site where its path was followed, and its product may lie lower at another. A table of the fastest reaction's rates takes each method's own fastest at each temperature. A star marks what is bound to the surface, and ·H a molecule or ligand that has taken up a hydrogen.", "rates": {"about": "Rates are by transition-state theory, from each named method's energies on r²SCAN+rVV10's structures, with a value for each temperature. The spread is the range of the methods' logarithms. rev-vdW-DF2 and optB88-vdW are close kin, so their agreement shows little. Gases are ideal, with their translation, rigid rotation, symmetry number and spin. Calculated vibrations are r²SCAN+rVV10's harmonic ones, of the whole molecule and of the surface's light atoms that it engages. A small imaginary one counts as real, and any under 50 cm⁻¹ is raised to that. Estimated vibrations come from a rule of ours, which turns a gas's rigid motions into soft vibrations and is fitted to calculated ones, so their prefactors are only typical ones. On 919 calculated states, most of them outside that fit, it misses the free energy's thermal part by 12% on average (about 13-fold in a rate at 280 °C), and by far more with bulky ligands, so it's shifted to match a like calculated state where there is one. Where H₂ meets a precursor's fragment, the estimate for a top or an added product is instead the median of the like calculated ones, which misses those by 7% on average. Every site is taken to cover 0.2 nm², to match the calculated one, to ignore its neighbours and to trap each molecule that strikes it while it's empty. Desorption follows from that by detailed balance. “At once” marks a constant over kT/h, about 10¹³ s⁻¹, where this theory fails and no spread is given. A reaction's rate is how fast an unreacted site is converted for good, if that were its only reaction. A product can fall back until its by-product leaves, or until a further step uses it up, which is assumed to take a second. Only the time that a site spends unreacted is counted, so a rate can exceed that step's. A reaction with no barrier, whose product lies below the bound molecule, is taken straight from the gas, with no wait as that molecule, so its rate is an upper limit. An H atom that splits off an arriving molecule on a metal is assumed not to return. The rate includes the wait for a molecule, so it can't exceed the collisions, and methods that all reach that limit may still differ on the barrier. Tunnelling, other conformers and a weakly bound molecule's free gliding are left out, so the spread isn't the whole error. These are single steps on an ideal face, and not rates of growth.", "celsius": [250, 400, 550], "pressures_Pa": {"precursor": 10, "co-reactant": 100}}, "surfaces": {"Mo(110)": {"is": "bare Mo(110)", "work_function_eV": {"r²SCAN+rVV10": 4.74}}, "Si₃N₄": {"is": "amorphous Si₃N₄ with 4.3 NH₂ and 4.3 NH per nm²", "note": "This is one patch of 1.2 nm² of one glass, whose sites differ from each other and from other patches'. Its top has tetrahedra that share an edge, which may be unusually reactive.", "slab's_band_edges_from_the_vacuum_eV": {"r²SCAN+rVV10": {"highest_filled": -4.53, "lowest_empty": -0.76}, "HSE06-D3(BJ)": {"highest_filled": -5.15, "lowest_empty": -0.75}}}}, "precursor_on_the_clean_surfaces": {"Mo(110)": {"cell": "1.12 nm², 64 atoms before the gas, 3×3 k-points and 540 eV", "doubts": ["Some of these results are doubtful; see the notes after them."], "whole_molecule": {"held_by": "4 bonds between its Mo and the face's Mo, 5 bonds between its O and the face's Mo and 5 bonds between its Br and the face's Mo", "shortest_distances_Å": {"its Mo to the face's Mo": 2.29, "its O to the face's Mo": 2.05, "its Br to the face's Mo": 2.72}, "its_most_stretched_bond": "Mo–O, by 23%", "bader_charge_of_the_bound_molecule_e": -2.35, "binding_energy_eV": {"r²SCAN+rVV10": -5.66, "rev-vdW-DF2": -5.09, "optB88-vdW": -5.04, "spread": "0.62 eV (11%)"}, "vibrations": "calculated", "desorption": {"log10_prefactor_per_second_at_400_C": 18.0, "log10_rate_constant_per_second": {"r²SCAN+rVV10": [-35.5, -23.5, -16.0], "rev-vdW-DF2": [-30.0, -19.3, -12.5], "optB88-vdW": [-29.5, -18.9, -12.2], "spread": [6.0, 4.6, 3.8]}}}, "fastest_reaction_by_r²SCAN+rVV10_at_400_C": {"equation": "MoO₂Br₂ → MoBr* + O* + O* + Br*, in which further bonds part too", "doubts": ["Some of these results are doubtful; see the notes after them."], "sort": "scission of its Mo–Br bond", "bader_charge_of_the_gas's_atoms_at_its_end_e": -2.98, "reaction_energy_eV": {"r²SCAN+rVV10": -6.62, "rev-vdW-DF2": -5.99, "optB88-vdW": -5.91, "spread": "0.71 eV (11%)"}, "vibrations": "calculated", "notes_on_the_results": {"doubts": ["No barrier was found on the path to its product, so its rate is an upper limit.", "Bonds other than its own changed too, and the energies include that.", "Its reaction energy is that of a lower form of the product, to which no way was calculated."]}}, "log10_rate_of_the_fastest_reaction_per_site_per_second": {"r²SCAN+rVV10": [4.1, 4.1, 4.0], "rev-vdW-DF2": [4.1, 4.1, 4.0], "optB88-vdW": [4.1, 4.1, 4.0], "spread": [0.0, 0.0, 0.0]}, "other_reactions": [{"equation": "MoO₂Br₂ → MoOBr₂* + O*", "doubts": ["Some of these results are doubtful; see the notes after them."], "r²SCAN+rVV10": {"top_eV": -5.58, "reaction_energy_eV": -6.07}, "notes_on_the_results": {"doubts": ["At 400 °C its product mostly falls back.", "Its saddle is DFT's version of a proposed path's top, and wasn't joined to the reactants and the product, so a higher one may lie on the way."]}}], "notes_on_the_results": {"doubts": ["The bound molecule has a bond far longer than in the gas (Mo–O, by 23%), so it's only loosely called whole."]}}, "Si₃N₄": {"cell": "1.16 nm², 105 atoms before the gas, 1×1 k-points and 540 eV", "whole_molecule": {"held_by": "1 bond between its Mo and the face's N and 2 hydrogen bonds between its O and the face's H", "shortest_distances_Å": {"its Mo to the face's N": 2.26, "its O to the face's H": 2.25}, "its_most_stretched_bond": "Mo–Br, by 6%", "bader_charge_of_the_bound_molecule_e": -0.24, "binding_energy_eV": {"r²SCAN+rVV10": -1.52, "rev-vdW-DF2": -1.35, "optB88-vdW": -1.52, "HSE06-D3(BJ)": -1.79, "spread": "0.44 eV (29%)"}, "vibrations": "calculated", "desorption": {"log10_prefactor_per_second_at_400_C": 17.8, "log10_rate_constant_per_second": {"r²SCAN+rVV10": [4.6, 7.6, 9.4], "rev-vdW-DF2": [6.3, 8.9, 10.5], "optB88-vdW": [4.6, 7.5, 9.4], "HSE06-D3(BJ)": [2.0, 5.5, 7.7], "spread": [4.3, 3.4, 2.8]}}}, "fastest_reaction_by_r²SCAN+rVV10_at_400_C": {"equation": "N–H* + MoO₂Br₂ → N–MoO₂Br* + HBr (one of its paths)", "sort": "exchange of its Br with the face's N–H", "lengths_at_its_top_Å": {"N–H, parting": 2.17, "Mo–Br, parting": 4.52, "Mo–N, forming": 2.0}, "barrier_eV": {"r²SCAN+rVV10": 0.7, "rev-vdW-DF2": 0.6, "optB88-vdW": 0.62, "HSE06-D3(BJ)": 0.6, "spread": "0.10 eV (14%)"}, "top_eV": {"r²SCAN+rVV10": -0.82, "rev-vdW-DF2": -0.74, "optB88-vdW": -0.9, "HSE06-D3(BJ)": -1.19, "ωB97M-V": -0.96, "spread": "0.45 eV (55%)"}, "reaction_energy_with_the_by_product_in_the_gas_eV": {"r²SCAN+rVV10": -0.35, "rev-vdW-DF2": -0.3, "optB88-vdW": -0.39, "HSE06-D3(BJ)": -0.64, "ωB97M-V": -0.5, "spread": "0.34 eV (97%)"}, "desorption_barrier_of_the_by_product_eV": {"r²SCAN+rVV10": 1.13, "rev-vdW-DF2": 1.03, "optB88-vdW": 1.08, "HSE06-D3(BJ)": 1.24, "ωB97M-V": 1.05, "spread": "0.21 eV (19%)"}, "vibrations": "calculated", "log10_prefactor_per_second_at_400_C": 13.8, "notes_on_the_results": {"doubts": ["Bonds other than its own changed too, and the energies include that.", "At its path's end the HBr has given its proton to another atom, so its desorption energy includes its forming again."]}}, "log10_rate_of_the_fastest_reaction_per_site_per_second": {"r²SCAN+rVV10": [4.1, 4.0, 3.8], "rev-vdW-DF2": [4.1, 4.0, 3.7], "optB88-vdW": [4.1, 4.1, 3.9], "HSE06-D3(BJ)": [4.1, 4.1, 4.0], "spread": [0.0, 0.1, 0.3]}, "other_reactions": [{"equation": "N–H* + MoO₂Br₂ → N–MoOBr₂(OH)*", "no_result": "DFT followed it, but its top, its product or its rate was unsound, so its values are left out. As calculated it wasn't clearly faster than those that are given, though it might be."}, {"equation": "N–H* + MoO₂Br₂ → N–MoO₂Br* + HBr (one of its paths)", "r²SCAN+rVV10": {"reaction_energy_with_the_by_product_in_the_gas_eV": -0.06, "the_same_with_the_product_settled_to_a_lower_form_which_the_rates_do_not_use_eV": -0.19}, "notes_on_the_results": {"doubts": ["At its path's end the HBr has given its proton to another atom, so its desorption energy includes its forming again."]}}, {"equation": "MoO₂Br₂ → MoO₂Br₂*, with new covalent bonds", "doubts": ["Some of these results are doubtful; see the notes after them."], "r²SCAN+rVV10": {"top_eV": -0.27, "reaction_energy_eV": -1.52}, "notes_on_the_results": {"doubts": ["At 400 °C its product mostly falls back.", "Its reaction energy is that of a lower form of the product, to which no way was calculated."]}}]}}, "co_reactant_on_the_clean_surface": {"Mo(110)": {"cell": "1.12 nm², 64 atoms before the gas, 3×3 k-points and 510 eV", "whole_molecule": {"held_by": "2 bonds between its H and the face's Mo", "shortest_distances_Å": {"its H to the face's Mo": 1.88}, "its_most_stretched_bond": "H–H, by 17%", "bader_charge_of_the_bound_molecule_e": -0.17, "binding_energy_eV": {"r²SCAN+rVV10": -0.5, "rev-vdW-DF2": -0.4, "optB88-vdW": -0.35, "spread": "0.15 eV (30%)"}, "vibrations": "calculated", "desorption": {"log10_prefactor_per_second_at_400_C": 14.4, "log10_rate_constant_per_second": {"r²SCAN+rVV10": [10.2, 11.2, 11.7], "rev-vdW-DF2": [11.1, 11.9, 12.3], "optB88-vdW": [11.6, 12.3, 12.6], "spread": [1.4, 1.1, 0.9]}}}, "fastest_reaction_by_r²SCAN+rVV10_at_400_C": {"equation": "H₂ → H* + H*", "doubts": ["Some of these results are doubtful; see the notes after them."], "sort": "scission of its H–H bond", "lengths_at_its_top_Å": {"H–H, parting": 1.06}, "bader_charge_of_the_gas's_atoms_at_its_end_e": -0.98, "barrier_eV": {"r²SCAN+rVV10": 0.05, "rev-vdW-DF2": 0.07, "optB88-vdW": 0.08, "spread": "0.03 eV"}, "top_eV": {"r²SCAN+rVV10": -0.45, "rev-vdW-DF2": -0.34, "optB88-vdW": -0.27, "spread": "0.18 eV (40%)"}, "reaction_energy_eV": {"r²SCAN+rVV10": -1.62, "rev-vdW-DF2": -1.41, "optB88-vdW": -1.33, "spread": "0.29 eV (18%)"}, "vibrations": "calculated", "log10_prefactor_per_second_at_400_C": 13.0, "notes_on_the_results": {"doubts": ["By r²SCAN+rVV10 at 400 °C its H could return within a second, so its rate holds only if that H is carried off."]}}, "log10_rate_of_the_fastest_reaction_per_site_per_second": {"r²SCAN+rVV10": [6.2, 6.2, 6.1], "rev-vdW-DF2": [6.2, 6.1, 6.0], "optB88-vdW": [6.2, 6.0, 5.9], "spread": [0.0, 0.2, 0.2]}}}, "co_reactant_on_what_the_precursor_leaves_at_250_C": {"Si₃N₄": {"the_fragment": "It's the product of N–H* + MoO₂Br₂ → N–MoO₂Br* + HBr. The fragment is taken as given. By r²SCAN+rVV10 at 250 °C and 10 Pa it forms at 10^4.1 s⁻¹ for each site. That first reaction has doubts of its own. An atom that is called the face's may be the fragment's.", "cell": "1.16 nm², 108 atoms before the gas, 1×1 k-points and 540 eV", "whole_molecule": {"held_by": "no bond or hydrogen bond, going by distances", "shortest_distances_Å": {"its H to the face's N": 2.84}, "bader_charge_of_the_bound_molecule_e": -0.01, "binding_energy_eV": {"r²SCAN+rVV10": -0.1, "rev-vdW-DF2": -0.11, "optB88-vdW": -0.13, "HSE06-D3(BJ)": -0.13, "ωB97M-V": -0.12, "spread": "0.03 eV (30%)"}, "vibrations": "calculated", "desorption": {"log10_prefactor_per_second_at_400_C": 12.6, "log10_rate_constant_per_second": {"r²SCAN+rVV10": [12.8, 12.7, 12.7], "rev-vdW-DF2": [12.7, 12.7, 12.6], "optB88-vdW": [12.4, 12.5, 12.5], "HSE06-D3(BJ)": [12.4, 12.5, 12.5], "ωB97M-V": [12.6, 12.6, 12.6], "spread": [0.4, 0.2, 0.2]}}}, "fastest_reaction_by_r²SCAN+rVV10_at_400_C": {"equation": "MoO₂Br* + H₂ → MoHO₂* + HBr", "sort": "transfer of its hydrogen to the fragment's Br", "lengths_at_its_top_Å": {"H–H, parting": 2.0, "Mo–Br, parting": 3.35, "Mo–H, forming": 1.73}, "barrier_eV": {"r²SCAN+rVV10": 1.08, "rev-vdW-DF2": 1.13, "optB88-vdW": 1.17, "HSE06-D3(BJ)": 1.03, "ωB97M-V": 1.14, "spread": "0.14 eV (13%)"}, "top_eV": {"r²SCAN+rVV10": 0.98, "rev-vdW-DF2": 1.03, "optB88-vdW": 1.04, "HSE06-D3(BJ)": 0.9, "ωB97M-V": 1.02, "spread": "0.14 eV (14%)"}, "reaction_energy_with_the_by_product_in_the_gas_eV": {"r²SCAN+rVV10": 1.45, "rev-vdW-DF2": 1.37, "optB88-vdW": 1.45, "HSE06-D3(BJ)": 1.34, "ωB97M-V": 1.26, "spread": "0.19 eV (13%)"}, "desorption_barrier_of_the_by_product_eV": {"r²SCAN+rVV10": 0.9, "rev-vdW-DF2": 0.79, "optB88-vdW": 0.85, "HSE06-D3(BJ)": 1.01, "ωB97M-V": 0.87, "spread": "0.22 eV (24%)"}, "vibrations": "calculated", "log10_prefactor_per_second_at_400_C": 9.8, "notes_on_the_results": {"doubts": ["At its path's end the HBr has given its proton to another atom, so its desorption energy includes its forming again."]}}, "log10_rate_of_the_fastest_reaction_per_site_per_second": {"r²SCAN+rVV10": [-8.0, -5.4, -3.9], "rev-vdW-DF2": [-8.2, -5.7, -4.1], "optB88-vdW": [-8.4, -5.8, -4.2], "HSE06-D3(BJ)": [-7.1, -4.8, -3.3], "ωB97M-V": [-8.2, -5.7, -4.1], "spread": [1.3, 1.0, 0.9]}, "other_reactions": [{"equation": "MoO₂Br* + H₂ → MoHOBr(OH)*", "r²SCAN+rVV10": {"top_eV": 1.84, "reaction_energy_eV": 0.59}, "notes_on_the_results": {"doubts": ["At 400 °C its product mostly falls back.", "A path with a saddle 0.11 eV lower was passed over, for its poorer product or its other stages."]}}]}}, "comparison": {"about": "These are calculated steps on ideal slabs, and no forecast of whether or where a film grows, even where the methods agree. A rule that we built on such steps called 22 of 50 published cases of selective deposition rightly (44%), where always saying “no selectivity” gets 25. What follows comes from the same states as the rates above. The precursor's uptake is how often an empty site gains it for at least a second. Where the bound molecule stays that long, every collision is assumed to count, less any that a calculated saddle before that state turns back. Otherwise it's the collisions times the chance of its likeliest reaction that leaves its central atom there. It has a range where a product can fall back or carry that atom off, or where the whole molecule, if it ignored its neighbours, would fill most sites but leaves within a second, as the further step that uses that state up takes a second or no time. Where r²SCAN+rVV10 has a by-product leave within that second, its calculated exit is the further step, and gives no range.", "log10_of_the_precursor's_uptake_on_Mo(110)_over_that_on_Si₃N₄": {"r²SCAN+rVV10": [0.0, 0.0, 0.2], "rev-vdW-DF2": [0.0, 0.1, 0.3], "optB88-vdW": [0.0, 0.0, 0.1], "spread": [0.0, 0.1, 0.2]}, "at_400_C": "By r²SCAN+rVV10, on Mo(110) the precursor binds by 5.7 eV and stays, and is assumed to be taken up at every collision, which is an upper limit, as any barrier on its way in is left out. On Mo(110) its bound state already has a bond far longer than in the gas, and so is partly reacted. On Si₃N₄ the precursor is taken up by reacting (N–H* + MoO₂Br₂ → N–MoO₂Br* + HBr (one of its paths)), at about 10^4 s⁻¹. Its calculated uptake is within tenfold on the two by all 3 methods. It's over 1 s⁻¹ on both by all 3 methods."}, "run_times": {"about": "Measured hours of all the calculations that this pair draws on, most of which other records share. A card is a GPU.", "programs": ["dft", "dft", "PET-MAD-S 1.6.0", "simple-dftd3 1.7"], "r²SCAN+rVV10": {"core_hours": 462.28, "card_hours": 0.01}, "rev-vdW-DF2": {"core_hours": 28.17}, "optB88-vdW": {"core_hours": 24.72}, "HSE06-D3(BJ)": {"core_hours": 10.69, "card_hours": 0.07}, "ωB97M-V": {"core_hours": 28.98, "card_hours": 0.06}, "searches, and other runs": {"core_hours": 152.09, "card_hours": 0.11}}}